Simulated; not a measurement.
{"formula": "Ba2FeO3F", "space_group": "P4/nmm", "property": "refractive index and optical absorption", "method": {"name": "r²SCAN+U by independent particles, moved to HSE06's gap, without excitons, local fields, phonons or spin–orbit coupling", "program": "dft", "known_error": "We have no test on magnets, and in our tests on 54 other crystals with direct gaps over 1.2 eV, it missed the refractive index measured below the gap by 3% on average."}, "notes": ["In a magnet one shift for all transitions is crude, and those within an ion's own shell, which colour many such crystals, are missing.", "The onsets share the error of HSE06's gap. In our tests on 44 magnetic insulators of 3d metals, HSE06 missed the measured gap, mostly an edge of absorption, by 0.7 eV on average, and was usually too wide.", "The remaining notes are on the crystal's structure and ground state.", "In our tests on oxides, the gap in r²SCAN with a U missed measured ones by 0.5 eV on average, and was about as often too wide as too narrow.", "r²SCAN+U can choose the wrong magnetic order, or give one to a crystal that really has none."], "caution": "Some of these results are doubtful; see the notes after them.", "structure": {"origin_choice": 2, "cell": {"a": 3.977, "c": 14.068}, "sites": [["Ba", "2c", 0.25, 0.25, 0.1044], ["Ba", "2c", 0.25, 0.25, 0.3773], ["Fe", "2c", 0.25, 0.25, 0.7738], ["O", "2c", 0.25, 0.25, 0.9098], ["O", "4f", 0.75, 0.25, 0.25], ["F", "2c", 0.25, 0.25, 0.572]], "relaxed_in": "r²SCAN+U (U = 2.5 eV on Fe)", "starting_structure": "a calculated one from the Open Quantum Materials Database"}, "values": {"refractive_index_at_long_wavelengths": 1.96, "electronic_permittivity": 3.83, "refractive_index_at_589_nm": 2.01, "refractive_index_at_589_nm_by_polarisation": {"across c": 2.03, "along c": 1.97}, "birefringence_at_long_wavelengths": 0.044, "birefringence_at_589_nm": 0.061, "abbe_number": 22, "onset_of_direct_absorption_at_1_per_μm_eV": 3.91, "onset_above_band_gap_eV": 0.1, "onset_of_direct_absorption_at_10_per_μm_eV": 4.06, "direct_absorption_at_589_nm_per_μm": 0, "efficiency_of_an_ideal_solar_cell_0.5_μm_thick_by_direct_absorption_percent": 0.1}, "ground_state": {"method": "r²SCAN+U", "program": "dft", "energy_above_hull_meV_per_atom": 0, "magnetic_order": "antiferromagnetic"}, "notes_on_the_results": {"notes": ["Every transition is moved up by 1.00 eV, which makes the least direct gap 3.83 eV, as in HSE06. The band gap in HSE06 is 3.81 eV, and without phonons nothing is absorbed between the two.", "The transition across r²SCAN+U's least direct gap is forbidden or nearly so: its Kane energy 2|p|²/m is under 0.01 eV. The first transition at that point whose mean Kane energy is 1 eV or more lies 1.24 eV higher.", "Some polarisation reaches 1 per μm at 3.88 eV, and at 4.39 eV all of them do, a spread of 0.51 eV. By axis, it is first reached at 3.89 eV across c and 4.39 eV along c.", "Up to 11 eV, the mean ε₂, smoothed, has 6 peaks, of which the lowest in energy and the most prominent are 2.0 at 4.3 eV, 3.9 at 5.2 eV, 2.3 at 7.0 eV and 3.9 at 10.4 eV.", "The order of its spins splits polarisations that the given structure makes alike, so the spread of the onsets is unsure, and the birefringence may owe something to that order."]}, "run_times": {"this_property": ["HSE06 single point with band energies (28 atoms, 16 k-points, bands at 6 k-points, spin-polarised): 94 s on 16 vCPUs (AMD EPYC).", "r²SCAN+U single point with independent-particle optics, 2 runs (28 atoms, 100 k-points, spin-polarised): 2.3 min (1 k-point for the optics, 106 empty bands) and 36 min (152 empty bands) on 16 vCPUs (AMD EPYC).", "Together these used 11 vCPU-hours."]}}